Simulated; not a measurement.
{"formula": "TmPtAl", "space_group": "Pnma", "property": "electron–phonon coupling and superconductivity", "method": {"name": "Harmonic phonons and their coupling to the electrons by linear response in r²SCAN, without spin–orbit coupling, and then the isotropic Eliashberg equations, with an assumed μ* of 0.13, the conventional value (arXiv:cond-mat/9604124), which we take at the phonons' root mean square energy", "program": "our DFT code", "known_error": "In our tests on 39 superconductors it gave 0.3 to 5.5 times the measured transition temperature, and typically 1.3 times, on 20 its λ was typically 1.5 times the value inferred from experiment, and a few metals that hardly superconduct, or don't, got transitions of up to 12 K, but no crystal in those tests has 4f moments."}, "notes": ["The mesh of phonons stands for a supercell 12 Å wide. The electrons' smearing of 0.4 eV, with which the phonons were calculated, can hide a weak charge-density wave. For the sums over the Fermi surface, the phonons and their coupling were interpolated onto a much denser mesh.", "The 4f moments of Tm, which would break the pairs and could remove any transition, are left out. Spin–orbit coupling is left out, which may matter with Pt.", "A transition temperature of zero means that none was found down to 0.1 K.", "The remaining notes are on the crystal's structure and ground state.", "Tm is calculated as trivalent, with its 4f electrons held in the core, so their moment and levels are left out. Its PAW file is pslibrary's, regenerated with an added f projector that was set by agreement with VASP.", "The ground state's values with spin–orbit coupling are our DFT code's without it, plus the changes that VASP finds in r²SCAN, since our DFT code can't add it with our PAW files that hold 4f electrons in the core."], "caution": "Some of these results are doubtful; see the notes after them.", "structure": {"cell": {"a": 6.77, "b": 4.366, "c": 7.681}, "sites": [["Tm", "4c", 0.0292, 0.25, 0.1808], ["Pt", "4c", 0.2688, 0.25, 0.8817], ["Al", "4c", 0.1435, 0.25, 0.5626]], "relaxed_in": "r²SCAN", "starting_structure": "a calculated one from the Materials Project"}, "values": {"electron_phonon_coupling_lambda": 0.35, "lambda_by_the_element_that_moves": {"Tm": 0.13, "Pt": 0.15, "Al": 0.07}, "three_lowest_branches_share_of_lambda_percent": 28, "most_strongly_coupled_share_of_the_zone_that_gives_half_of_lambda_percent": 43, "superconducting_temperature_without_4f_moments_K": 0.0, "superconducting_temperature_at_other_mu_star_without_4f_moments_K": {"0.10": 0.19, "0.16": 0}, "superconducting_temperature_anisotropic_without_4f_moments_K": 0.0, "sommerfeld_coefficient_with_phonon_enhancement_mJ_per_K2_per_mol_of_formula_units": 3.8, "states_of_both_spins_at_fermi_level_per_eV_per_atom": 0.4, "plasma_energy_eV": 3.8, "root_mean_square_fermi_speed_1e6_m_per_s": 0.51, "coupling_weighted_logarithmic_mean_phonon_energy_meV": 11, "coupling_weighted_root_mean_square_phonon_energy_meV": 17, "lambda_times_mean_square_phonon_energy_meV2": 100, "phonon_energy_below_which_half_of_lambda_lies_meV": 11, "highest_phonon_energy_meV": 38}, "ground_state": {"method": "r²SCAN", "program": "our DFT code", "energy_above_hull_meV_per_atom": 0, "magnetic_order_without_4f_moments": "none"}, "notes_on_the_results": {"notes": ["With an eighth of the points on the mesh for the Fermi surface, λ comes out within 1%. The full mesh's density of states is within 3% of the converged one. The phonons' own mesh wasn't refined. At q = (0, 0, 0.5), q = (0, 0.5, 0.5), q = (0.5, 0, 0.5) and q = (0.5, 0.5, 0.5) in the reciprocal axes of the cell that is given, where a distortion would double the primitive cell, the phonons are merely interpolated, so an instability there could be missed.", "The remaining notes are on the crystal's structure and ground state.", "Learned potentials relaxed some other structures of this formula and put them higher, and DFT didn't calculate them, so one may still be lower."]}, "run_times": {"this_property": ["Our DFT code, r²SCAN single point (12 atoms, 54 k-points): 13 s on 4 vCPUs (Intel Xeon).", "Our DFT code, r²SCAN single point (12 atoms, 400 k-points): 12 s on 16 vCPUs (AMD EPYC).", "Our DFT code, r²SCAN relaxation (12 atoms, 168 k-points, 2 steps): 8 s on 16 vCPUs (Intel Xeon).", "Our DFT code, r²SCAN DFPT electron–phonon coupling with its ground state, Boltzmann resistivity and Eliashberg equations (12 atoms, 216 k-points, 8-point q-mesh, 4,096-point fine k- and q-mesh): 90 min on 60 vCPUs (Intel Xeon).", "Together these used 90 vCPU-hours."]}}